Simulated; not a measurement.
{"formula": "RuCuAl2", "space_group": "P4/mmm", "property": "relaxed structure and formation energy", "method": {"name": "r²SCAN", "program": "dft", "known_error": "On alloys and other crystals with few anions or none in our tests, it missed measured formation enthalpies by 0.05 eV per atom and volumes by 1.5% on average. Its competing phases and elements may have used any of our builds. Put on one zero, their energies agreed within 0.13 meV per atom in nine of ten, but about one magnetic run in fifty ended in another state."}, "notes": ["A learned potential took the relaxation's first steps, and DFT finished it. No distortion of lower symmetry was looked for, except any that an order of spins or orbitals brings, so the crystal may be unstable against one.", "The hull is built from a list of measured and predicted phases of these elements, in the same method. Most of those were relaxed by a learned potential and then loosely by DFT, which in a few left the potential's cell as it was.", "In our tests the cohesive energies of 22 transition metals missed by 0.4 eV per atom on average, and a compound carries its elements' errors in proportion.", "The states at the Fermi level are averaged over about 0.1 eV.", "The formation energy is relative to hcp Ru, fcc Cu and fcc Al.", "Our list of phases has no other structure of this formula, so none was compared."], "values": {"formation_energy_eV_per_atom": -0.552, "energy_above_hull_meV_per_atom": 35, "cohesive_energy_eV_per_atom": 4.9, "band_gap_eV": 0.0, "states_at_fermi_level_per_eV_per_atom": 0.35, "unenhanced_sommerfeld_coefficient_mJ_per_K2_per_mol_of_atoms": 0.82, "density_g_per_cm3": 6.97, "volume_Å3_per_atom": 13.03, "magnetic_order": "none", "dimensions_of_bonding": 3, "is_polar": false, "nearest_neighbours_Å": {"Cu–Al": 2.57, "Ru–Al": 2.57}, "neighbours": {"Ru": "8 Al at 2.57 Å, 4 Cu at 2.94 Å and 2 Ru at 3.02 Å", "Cu": "8 Al at 2.57 Å, 4 Ru at 2.94 Å and 2 Cu at 3.02 Å", "Al": "4 Ru at 2.57 Å, 4 Cu at 2.57 Å and 6 Al (4 at 2.94 and 2 at 3.02 Å)"}, "lowest_mixture_of_other_formulas": [{"formula": "RuAl2", "space_group": "Fddd", "share_of_atoms": 0.404, "formation_energy_eV_per_atom": -0.769, "structure_is_from": "the Materials Project"}, {"formula": "Ru2CuAl3", "space_group": "Cmmm", "share_of_atoms": 0.346, "formation_energy_eV_per_atom": -0.665, "structure_is_from": "Alexandria"}, {"formula": "Cu10Al3", "space_group": "P6_3/m", "share_of_atoms": 0.25, "formation_energy_eV_per_atom": -0.188, "structure_is_by_analogy": true}], "energy_above_that_mixture_meV_per_atom": 35}, "structure": {"cell": {"a": 4.152, "c": 3.023}, "sites": [["Ru", "1a", 0, 0, 0], ["Cu", "1c", 0.5, 0.5, 0], ["Al", "2e", 0, 0.5, 0.5]], "relaxed_in": "r²SCAN", "before_relaxation": {"source": "a calculated one from the Alexandria database", "space_group": "P4/mmm", "cell": {"a": 4.187, "c": 3.051}, "sites": [["Ru", "1a", 0, 0, 0], ["Cu", "1c", 0.5, 0.5, 0], ["Al", "2e", 0, 0.5, 0.5]]}}, "notes_on_the_results": {"notes": ["No lower state came from starting with parallel or opposed spins."]}, "run_times": {"relaxation_and_ground_state": ["The learned potential PET-MAD, first guess at the structure, which DFT may not use (4 atoms): 13 s on 4 vCPUs (AMD EPYC).", "r²SCAN single point, 10 runs: from 6 s (4 atoms, 160 k-points, spin-polarised) to 24 s (8 atoms, 288 k-points, spin-polarised, light settings) on 4 vCPUs (Intel Xeon), summing to 2.1 min.", "r²SCAN relaxation (4 atoms, 700 k-points, 5 steps): 11 s on 4 vCPUs (Intel Xeon).", "r²SCAN relaxation (4 atoms, 3,840 k-points, 5 steps): 9 s on 16 vCPUs (Intel Xeon).", "r²SCAN single point with band energies (4 atoms, 800 k-points, bands at 354 k-points): 11 s on 4 vCPUs (Intel Xeon).", "Together these used 13 vCPU-minutes."]}}